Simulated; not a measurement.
{"formula": "Mg2SbN3", "space_group": "Cmc2_1", "property": "point defect", "of": {"defect": "Sb on Mg's site"}, "method": {"name": "DD-RSH-CAM supercell at one k-point, with the atoms held where r²SCAN left them after a search in PBEsol, and corrected for its size", "program": "VASP 6.6.1, with our DFT code for the band gap and the permittivities, and pydefect 0.10.1 for the correction", "known_error": "This sort of defect wasn't checked systematically, but donors' levels deeper than 0.1 eV were 0.4 eV from measured ones on average, and anion vacancies' 0.2 eV."}, "notes": ["Charges from +3 to +1 were calculated, in a supercell of 72 atoms whose images lie 10.3 Å apart. There, at one mean-value k-point, away from Γ, VASP relaxed eleven defect structures with PBEsol, and then, with r²SCAN, the best at each charge that the defect held. A relaxation stops, often at its first step in the second functional, once it is predicted to gain under 4 meV more in the first or 8 meV in the second, and that gain is counted. One that runs out of steps may have up to 50 meV left. The size correction (after Kumagai and Oba) uses a static permittivity of 8.1 to 10.4 by axis.", "VASP then ran DD-RSH-CAM on three of the defect's structures and on the perfect cell, with the atoms held. Those are the states that were stable in r²SCAN or might become so, and the hybrid hasn't tested any other charge. The valence-band top is the perfect cell's highest level, moved by r²SCAN's step from its k-point to the true top, and the gap of 3.3 eV is DD-RSH-CAM's by our DFT code. These values leave out spin–orbit coupling, which hardly changes the ground state's gap. DD-RSH-CAM's share of exact exchange falls from 100% at short range to 20% at long range, which is the inverse of the crystal's electronic permittivity, and is half way between at 0.4 Å.", "Only the nearest neighbours are listed, so longer bonds may be left out.", "A shallow level's depth isn't the hybrid's own, since the model takes its mass and permittivity from the study in r²SCAN.", "The remaining notes are on the crystal's structure and ground state.", "The gap in r²SCAN is typically 20 to 30% too narrow, by our tests."], "caution": "Some of these results are doubtful; see the notes after them.", "structure": {"cell": {"a": 10.257, "b": 5.897, "c": 5.357}, "sites": [["Mg", "8b", 0.1703, 0.1622, 0], ["Sb", "4a", 0, 0.3244, 0.4942], ["N", "4a", 0, 0.347, 0.8752], ["N", "8b", 0.1606, 0.1745, 0.3893]], "relaxed_in": "r²SCAN", "starting_structure": "a calculated one from the Materials Project"}, "values": {"host_band_gap_eV": 3.33, "stable_charges": [3, 1, 0], "further_charges_may_be_stable": true, "transition_levels": [{"charges": "+3/+1", "above_valence_band_eV": 2.03, "below_conduction_band_eV": 1.3}, {"charges": "+1/0", "above_valence_band_eV": 3.28, "below_conduction_band_eV": 0.04, "kind": "shallow donor"}]}, "ground_state": {"method": "r²SCAN", "program": "our DFT code", "energy_above_hull_meV_per_atom": 0, "magnetic_order": "none"}, "notes_on_the_results": {"notes": ["As the Fermi level rises through the gap, the defect's charge goes from +3 to +1, then 0. (+3/+1) lies 2.03 eV above the valence-band top and 1.30 eV below the conduction-band bottom. It takes more than one electron at once, but there the charge +2 lies 0.03 eV higher, so near that a negative U isn't shown. (+1/0) is shallow: no supercell had that charge, and a hydrogen-like model with a calculated band mass of 0.24 free-electron masses binds it by roughly 0.042 eV. No negative state was found to be stable in the gap.", "Counting from the valence-band top, the study from r²SCAN's energies, in HSE06's gap of 2.7 eV, has (+3/+2) at 1.42 eV; (+2/+1) at 1.63 eV; (+1/0) shallow, about 0.042 eV from the conduction-band bottom by a hydrogen-like model. That puts (+3/+2) 1.28 eV and (+2/+1) 1.07 eV below HSE06's conduction-band bottom.", "At a charge of +3, it has 4 N at 2.01 to 2.06 Å, where Mg had 4 N at 2.07 to 2.16 Å. At a charge of +1, it has 3 N at 2.09 to 2.16 Å, where Mg had 4 N at 2.07 to 2.16 Å (of which 1 N is now 2.73 Å away).", "At a charge of +1, DD-RSH-CAM leaves a force of 0.7 eV/Å, net of any in the perfect cell, on an atom, so that state might gain up to some tenths of an eV by relaxing.", "No run was made at a charge of 0, so a deeper state there isn't ruled out. No run was made at a negative charge, since the search stops where PBEsol shows no level of the defect's own for more electrons, so such a state isn't ruled out. No search was made for a distortion that traps its electron on the host's atoms, and one so light is taken to stay free.", "The remaining notes are on the crystal's structure and ground state.", "An estimate puts this formula's other structure higher. It rests on a stored DFT result in our DFT code's r²SCAN+rVV10, shifted by a fit to the scale of our DFT code's r²SCAN. Only the shift depends on a structure that a learned potential relaxed."]}, "run_times": {"this_property": ["Our DFT code, r²SCAN DFPT permittivity and Born charges with their ground state (12 atoms, 96 k-points, further k-points of its own for the field's response): 35 s on 16 vCPUs (AMD EPYC).", "Our DFT code, RPA@r²SCAN dielectric matrix at one q-point with its ground state (12 atoms, 4 k-points, 676 empty bands, 150 eV screening cutoff): 12 s on 16 vCPUs (AMD EPYC).", "Our DFT code, DD-RSH-CAM single point (12 atoms, 64 k-points): 44 s on 16 vCPUs (AMD EPYC).", "Our DFT code, DD-RSH-CAM's screened stand-in single point with band energies (12 atoms, 64 k-points, bands at 2 k-points): 58 s on 16 vCPUs (AMD EPYC).", "Our DFT code, r²SCAN single point (12 atoms, 72 k-points): 8 s on 4 vCPUs (AMD EPYC).", "Our DFT code, HSE06 single point with band energies (12 atoms, 64 k-points, bands at 2 k-points): 38 s on 16 vCPUs (AMD EPYC).", "Our DFT code, r²SCAN single point with band energies (12 atoms, 150 k-points, bands at 4 k-points): 11 s on 4 vCPUs (AMD EPYC).", "Our DFT code, r²SCAN DFPT Γ-point phonons, permittivity and Born charges with their ground state (12 atoms, 96 k-points, further k-points of its own for the field's response): 3.0 min on 4 vCPUs (Intel Xeon Platinum 8488C).", "pydefect, finite-size charge corrections, 17 runs: 2 to 3 s each on 4 vCPUs (AMD EPYC), summing to 35 s.", "Its runs, timed or not, include those on the perfect crystal, and the semilocal search for the defect's structures."]}}